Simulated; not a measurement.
{"formula": "LaFe4Sn6", "space_group": "I-42m", "property": "electric field gradients and quadrupole couplings", "method": {"name": "r²SCAN", "program": "dft", "known_error": "In our tests on 74 crystals, none a known magnet or with a U, 83 quadrupole couplings lay typically 10% from the measured ones, but small ones can be far off, and in four salts with nearly degenerate d orbitals Fe's Mössbauer splittings were mostly 1.6 to 3 times too large."}, "notes": ["The gradients are for atoms at rest. Vzz is the tensor's principal value of largest size. A coupling is the size of eQVzz/h, for the isotope's tabulated quadrupole moment Q (Stone, IAEA, INDC(NDS)-0833, 2021). A site's number counts its element's sites in the structure's order.", "Spin–orbit coupling is left out, which can move the gradients at and beside Sn. In our tests it moved some heavy elements' by next to nothing, and Bi's in Bi₂Se₃ by over half.", "The gradients are those of the magnetic state, whose order, uneven filling of the orbitals or slight distortion can give a site a gradient or an asymmetry that the structure's symmetry forbids. Where it makes a site's atoms differ, the largest is given. An NQR line leaves out the hyperfine field of that order, which would split it.", "The remaining notes are on the crystal's structure and ground state.", "r²SCAN puts the magnetic metals Cr, Fe and Co too low in energy beside many of their compounds, so one that has been made can seem unstable, most of all where that element is among its competing phases. r²SCAN puts grey tin, the reference for Sn, about 0.1 eV per atom too far below white tin, the metal (against the real difference in Mehl et al., arXiv:2010.07168). So a metal's formation energy can be about 0.1 eV too high for each Sn atom, as our fit to measured intermetallics also finds, with a wide scatter. That changes its energy above the hull only where elemental Sn is a competing phase.", "r²SCAN can give a metal moments that are too large, or that the real one lacks, and can choose the wrong order."], "caution": "Some of these results are doubtful; see the notes after them.", "values": {"sites": {"La": {"Vzz_1e21_V_per_m2": 7.0, "asymmetry": 0.0, "Vzz_axis": "along c", "isotope": "139La", "quadrupole_coupling_size_MHz": 34.8, "highest_NQR_line_MHz": 7.47}, "Fe": {"Vzz_1e21_V_per_m2": -4.81, "asymmetry": 0.31}, "Sn1": {"Vzz_1e21_V_per_m2": 20.5, "asymmetry": 0.04}, "Sn2": {"Vzz_1e21_V_per_m2": 19.2, "asymmetry": 0.95}}}, "structure": {"cell": {"a": 7.01, "c": 9.464}, "sites": [["La", "2a", 0, 0, 0], ["Fe", "8i", 0.1465, 0.1465, 0.4336], ["Sn", "4c", 0, 0.5, 0], ["Sn", "8i", 0.1983, 0.1983, 0.7122]], "relaxed_in": "r²SCAN", "starting_structure": "a guess, made by putting other elements into another crystal's structure, and relaxing or resizing it with learned potentials"}, "ground_state": {"method": "r²SCAN", "program": "dft", "energy_above_hull_meV_per_atom": 137, "magnetic_order": "ferromagnetic"}, "notes_on_the_results": {"notes": ["At Fe, Sn1 and Sn2, a coarser mesh of k-points may change the gradient by up to a quarter, or by 0.04 × 10²¹ V/m² where it is small.", "Where the asymmetry is near 1, Vzz's sign and axis say little."]}, "run_times": {"this_property": ["r²SCAN single point with electric field gradients, 2 runs (11 atoms, spin-polarised): 36 s (384 k-points) and 1.9 min (10×10×10 k-mesh) on 16 vCPUs."]}}